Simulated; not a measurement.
{"formula": "SrCu2", "space_group": "C2/m", "property": "plasma frequency and Fermi velocity", "method": {"name": "r²SCAN", "program": "The DFT code and BoltzTraP2 26.3.1", "known_error": "In our tests on 28 metals, its plasma frequencies missed the measured ones by 13% in the median and were mostly too high, most of all in the magnets Fe and FeSn, at 1.7 and 2.6 times the measured."}, "notes": ["BoltzTraP2 interpolated the bands from 1150 irreducible k-points. The sums over the Fermi surface are at 300 K, without spin–orbit coupling. The plasma frequency is Drude's, unscreened. All electrons are taken to have one mean free path λ, which isn't calculated. Correlations that make electrons heavier are left out."], "caution": "The crystal's structure or ground state is in some doubt; see the notes after the results.", "structure": {"cell": {"a": 11.063, "b": 4.111, "c": 7.238, "beta": 128.28}, "sites": [["Sr", "4i", 0.062, 0, 0.2929], ["Cu", "4i", 0.2732, 0, 0.9091], ["Cu", "4i", 0.3615, 0, 0.3141]], "relaxed_in": "r²SCAN", "starting_structure": "a calculated one from the Alexandria database"}, "values": {"plasma_frequency_eV": 4.37, "rms_fermi_velocity_1e5_m_per_s": 5.75, "resistivity_times_mean_free_path_1e-16_ohm_m2": 15.7, "lowest_plasma_frequency_eV": 3.18, "highest_plasma_frequency_eV": 4.99, "resistivity_times_mean_free_path_along_best_axis_1e-16_ohm_m2": 12.6, "resistivity_times_mean_free_path_along_worst_axis_1e-16_ohm_m2": 26.9}, "ground_state": {"method": "r²SCAN", "program": "dft", "energy_above_hull_meV_per_atom": 62, "magnetic_order": "none"}, "notes_on_the_results": {"notes": ["The plasma frequency is 4.99 eV at 8° from the normal to the ab plane, 4.73 along b and 3.18 at 8° from a, with a root mean square of 4.37. On their own k-mesh, these sums have 0.48 states per eV and atom at the Fermi level.", "The resistivity times λ is 12.6 × 10⁻¹⁶ Ω m² at 9° from the normal to the ab plane, 13.5 along b and 26.9 at 9° from a, with a harmonic mean of 15.7.", "The remaining notes are on the crystal's structure and ground state.", "Another structure of this formula, one from Alexandria in space group P6/mmm, lies 27 meV per atom below the crystal."]}, "run_times": {"this_property": ["r²SCAN single point with band energies (6 atoms, 360 k-points, bands at 163 k-points): 91 s on 4 vCPUs (Intel Xeon).", "r²SCAN single point with band energies, 4 runs (6 atoms, 360 k-points): from 8 s to 24 s (both of those: bands at 320 k-points) on 16 vCPUs, summing to 59 s.", "BoltzTraP2, band interpolation and Boltzmann transport, 3 runs (6 atoms): from 5 s (4 bands, 163 irreducible k-points) to 8 s (4 bands, 1,150 irreducible k-points) on 4 vCPUs (AMD EPYC), summing to 18 s.", "Together these used 23 vCPU-minutes."]}}